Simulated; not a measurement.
{"formula": "KAl3(SO4)2(OH)6", "space_group": "R-3m", "property": "sound speeds, the Debye temperature, and rough estimates of the thermal conductivity", "method": {"name": "Christoffel's equation for sound, starting from the crystal as relaxed in revPBE+D3", "program": "dft", "run_in": "revPBE+D3", "by_quantity": ["Debye temperature, longitudinal speed of sound, transverse speed of sound: revPBE+D3, from the elastic constants"], "in_general": "The elastic constants, from strained cells in the ground state's own method, give the speeds and the Debye temperature. Cahill's model gives the conductivity of a glass, and Slack's formula a rough one for the crystal, with no scattering calculated and the anharmonicity guessed from Poisson's ratio. In our test on 51 measured crystals, with r²SCAN's elastic constants, Slack's was typically off by a factor of 2.6, either way. The ground state's own program gives the stresses. Our own scripts fit the elastic constants to them, and apply the published formulas."}, "values": {"longitudinal_sound_speed_of_a_polycrystal_in_km/s": 6.85, "shear_sound_speed_of_a_polycrystal_in_km/s": 4.32, "Debye_mean_of_the_sound_speeds_in_km/s": 4.66, "highest_sound_speed_in_any_direction_in_km/s": 8.07, "lowest_sound_speed_in_any_direction_in_km/s": 3.77, "acoustic_impedance_of_a_polycrystal_in_MRayl": 19.2, "Debye_temperature_from_the_elastic_constants_in_K": 657, "least_lattice_thermal_conductivity_at_300_K_by_Cahill's_model_in_W/(m_K)": 1.5, "lattice_thermal_conductivity_at_300_K_by_Slack's_formula_in_W/(m_K)": 8.7}, "structure": {"cell": {"a": 7.028, "c": 17.173}, "sites": [["K", "3a", 0, 0, 0], ["Al", "9d", 0.5, 0, 0.5], ["H", "18h", 0.136, 0.864, 0.5535], ["S", "6c", 0, 0, 0.3057], ["O", "6c", 0, 0, 0.3917], ["O", "18h", 0.116, 0.884, 0.7239], ["O", "18h", 0.1265, 0.8735, 0.14]], "relaxed_in": "revPBE+D3", "starting_structure": "a measured one from the Crystallography Open Database"}, "notes_on_the_results": {"notes": ["Sound, from the elastic constants by the DFT code's revPBE+D3: in a polycrystal 6.85 km/s lengthwise and 4.32 in shear, from a bulk modulus of 61.8 GPa, a shear modulus of 52.3 GPa and a density of 2.81 g/cm³. Its acoustic impedance is 19.2 MRayl.", "The three waves' speeds in km/s are 8.06, 4.99 and 4.02 along a; 4.99, 4.07 and 4.07 along c. Over all directions they range from 3.77 to 8.07.", "Debye temperature: 657 K, from a mean speed of 4.66 km/s, which is over the single crystal's directions and weights the slowest waves most.", "Cahill's model gives 1.50 W/(m K) at 300 K for the conductivity that its lattice would have as a glass, which is roughly the least that it could have.", "Slack's formula gives 8.7 W/(m K) at 300 K, for 26 atoms in the primitive cell and a Grüneisen parameter of 1.18, which is only guessed from Poisson's ratio, 0.17. No scattering of phonons was calculated."]}, "run_times": {"this_calculation": ["revPBE+D3 relaxation in a fixed cell for the elastic constants, 4 runs (26 atoms, 4×4×4 k-mesh): from 8 s (5 steps) to 11 s (6 steps) on 16 vCPUs, summing to 37 s.", "revPBE+D3 relaxation in a fixed cell for the elastic constants (26 atoms, 4×4×4 k-mesh, 2 steps): 8 s on 4 vCPUs (AMD EPYC).", "Together these used 10 vCPU-minutes."]}}